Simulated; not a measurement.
{"formula": "C14H10N2O", "space_group": "P2_1", "property": "refractive index and optical absorption", "method": {"name": "r²SCAN+rVV10 by independent particles, moved to HSE06's gap, without excitons, local fields, phonons or spin–orbit coupling", "program": "dft", "known_error": "In our tests on three crystals of molecules or rare-gas atoms the refractive index was 6 to 9% too high, partly because their relaxed cells are denser than the measured ones."}, "notes": ["Local fields, which are strong in a molecule or a molecular ion, would lower the index most along its bonds, and can halve the birefringence, though they hardly changed a carbonate's.", "The onsets rest on HSE06's gap, which is too narrow in such crystals, and leave out excitons, which lower a real edge and so take back much of that error, or reverse it. In our two tests, that gap lay 0.3 and 0.4 eV above the measured edge of absorption.", "Coordinates of k are in the reciprocal axes of the conventional cell.", "The remaining notes are on the crystal's structure and ground state.", "In a crystal of molecules, the gap in r²SCAN+rVV10 was typically 35 to 45% narrower than by G₀W₀ in our tests."], "values": {"refractive_index_at_long_wavelengths": 1.92, "electronic_permittivity": 3.69, "refractive_index_at_589_nm": 2.07, "refractive_index_at_589_nm_by_polarisation": {"at 34° from c": 2.03, "along b": 2.03, "at 32° from a": 2.15}, "birefringence_at_long_wavelengths": 0.111, "birefringence_at_589_nm": 0.122, "abbe_number": 5.9, "onset_of_direct_absorption_at_1_per_μm_eV": 2.97, "onset_above_band_gap_eV": 0.02, "onset_of_direct_absorption_at_10_per_μm_eV": 2.98, "direct_absorption_at_589_nm_per_μm": 0, "efficiency_of_an_ideal_solar_cell_0.5_μm_thick_by_direct_absorption_percent": 4.9}, "structure": {"cell": {"a": 4.566, "b": 15.547, "c": 7.613, "beta": 92.39}, "sites": [["C", "2a", 0.0255, 0, 0.1648], ["C", "2a", 0.0467, 0.7127, 0.3074], ["C", "2a", 0.1178, 0.0392, 0.3259], ["C", "2a", 0.1574, 0.0247, 0.0089], ["C", "2a", 0.134, 0.7438, 0.146], ["C", "2a", 0.1653, 0.7479, 0.4612], ["C", "2a", 0.1937, 0.434, 0.8427], ["C", "2a", 0.3326, 0.1034, 0.3257], ["C", "2a", 0.371, 0.0875, 0.0105], ["C", "2a", 0.3425, 0.8082, 0.1367], ["C", "2a", 0.3763, 0.8129, 0.4532], ["C", "2a", 0.4545, 0.1273, 0.1697], ["C", "2a", 0.4911, 0.3467, 0.3897], ["C", "2a", 0.4708, 0.8438, 0.2906], ["H", "2a", 0.1124, 0.1613, 0.6875], ["H", "2a", 0.0875, 0.9932, 0.8869], ["H", "2a", 0.0341, 0.7174, 0.0259], ["H", "2a", 0.1436, 0.4703, 0.5498], ["H", "2a", 0.0963, 0.7256, 0.5878], ["H", "2a", 0.2466, 0.407, 0.9725], ["H", "2a", 0.4052, 0.1321, 0.4496], ["H", "2a", 0.4036, 0.8317, 0.0093], ["H", "2a", 0.4757, 0.1054, 0.8907], ["H", "2a", 0.379, 0.6771, 0.8284], ["O", "2a", -0.0064, 0.5162, 0.5217], ["N", "2a", 0.3179, 0.4081, 0.702], ["N", "2a", 0.3781, 0.3722, 0.261]], "relaxed_in": "r²SCAN+rVV10", "starting_structure": "a measured one from the Crystallography Open Database"}, "ground_state": {"method": "r²SCAN+rVV10", "program": "dft", "energy_above_hull_meV_per_atom": 236, "magnetic_order": "none"}, "notes_on_the_results": {"notes": ["Every transition is moved up by 0.65 eV, which makes the least direct gap 2.97 eV, as in HSE06. That is also its band gap, to within 0.02 eV.", "The transition across r²SCAN+rVV10's least direct gap, at a point near k = (0.47, 0, −0.33), is weak: its Kane energy 2|p|²/m is 0.31 eV, as a mean over polarisations. The first transition at that point whose mean Kane energy is 1 eV or more lies 0.04 eV higher. But absorption is strong just above that gap, so the transition across the least direct gap doesn't describe the edge.", "Some polarisation reaches 1 per μm at 2.97 eV, and at 3.60 eV all of them do, a spread of 0.63 eV. The first polarisation lies along a and the last perpendicular to the ab plane, 90° apart.", "Up to 10 eV, the mean ε₂, smoothed by 0.1 eV, has 8 peaks, of which the lowest in energy and the most prominent are 3.8 at 3.1 eV, 4.3 at 4.1 eV, 2.7 at 4.7 eV and 4.0 at 5.4 eV.", "Sunlight (AM1.5G) offers 2.1 mA/cm² above the band gap of 2.96 eV, of which a film 500 nm thick on a mirror, with no reflection at its front, absorbs 2.0. With only the radiative loss of a perfect absorber with that gap, a film's efficiency would be 4.9%.", "The remaining notes are on the crystal's structure and ground state.", "Its volume ends 9% smaller than in the measured structure from which it began. The calculation leaves out thermal and zero-point expansion."]}, "run_times": {"this_property": ["HSE06 single point with band energies (54 atoms, 20 k-points, bands at 8 k-points): 56 s on 32 vCPUs (Intel Xeon).", "r²SCAN+rVV10 single point with independent-particle optics (54 atoms, 30 k-points, 213 bands, k·p interpolation between the k-points): 64 s on 16 vCPUs (Intel Xeon).", "r²SCAN+rVV10 single point with independent-particle optics (54 atoms, 30 k-points, 1 k-point for the optics, 70 empty bands): 51 s on 16 vCPUs (Intel Xeon).", "Together these used 61 vCPU-minutes."]}}